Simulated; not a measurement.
{"fragment": "CHCC", "formula": "C3H", "face": "Co(0001)", "about": "Part of a network of reactions for the thermal atomic layer deposition of Co on itself. The slab was cut from the crystal at rev-vdW-DF2's lattice (a = 2.478, c = 4.003 Å), and is 6.0 Å thick, with its lowest 50% of atoms held. It's a magnet in rev-vdW-DF2, with up to 1.7 μB on an atom, and the learned potentials that proposed its structures take no spin. In rev-vdW-DF2's tests of this slab with Cl, CO and an adatom, a finer k-mesh than the energies' moved an energy of adsorption by up to 0.02 eV (1.2%), a wider cell (where the site was the same) by 0.01 eV (0.7%), and more held layers by 0.02 eV (0.9%), where the percentages are of those energies' mean size. r²SCAN+rVV10 makes the clean slab a stronger magnet than rev-vdW-DF2 does (1.80 μB an atom against 1.67), and can stand apart on it: counted from CH₄ and H₂, it puts a C atom 0.67 eV higher, against at most 0.13 on the pure metals without spin.", "method": "Plane-wave PAW DFT. rev-vdW-DF2 made the structures and vibrations, from starts that learned potentials proposed, and r²SCAN+rVV10, optB88-vdW and RPBE are single points on those structures. optB88-vdW is close kin to rev-vdW-DF2, so their agreement shows little, and RPBE has no dispersion, so it binds large fragments too weakly. A star marks what is adsorbed. Each fragment is alone in its cell on a clean face, where a film that grows is crowded and rough. Energies are electronic, with no zero-point energy unless they say so. The slab is Co64, with its lowest 32 atoms held, in a cell of 0.85 nm² by 22.5 Å, with a dipole correction. Its k-mesh is 2×2 shifted for structures and 3×3 shifted for energies, which are extrapolated from a Gaussian smearing of 0.2 eV. Each energy had a search for lower electronic states. rev-vdW-DF2's also tested for a magnet, and the other methods have spin only where it found one. Free molecules and solids were relaxed in rev-vdW-DF2 too, in cells and meshes of their own, and each method has one cutoff for them and the slab. Atoms count as bonded within 1.22 times the sum of their covalent radii plus 0.1 Å, and hollows of different stacking aren't told apart. Wavenumbers are with the slab held still, so by the reduced mass the stretch of a bond to one of its atoms is too low, by up to about half where that atom is much the lighter.", "search": "The learned potential PET-MAD relaxed 112 starts, which were made by docking it at random sites. It then tried 64 changes to the lowest. Another learned potential relaxed 144 more starts. DFT relaxed 3 of the proposed structures.", "known_errors": ["Against 9 binding energies of H, O and small molecules on Ru, Rh and Ir, derived from measurements, the mean absolute error was 0.33 eV (29% of the mean size) in rev-vdW-DF2, 0.49 (43%) in r²SCAN+rVV10, 0.33 (29%) in optB88-vdW and 0.29 (25%) in RPBE. In rev-vdW-DF2, all of them were too strong. RPBE's error is mostly that of NH₃ and two alkanes, which it binds too weakly or not at all. In rev-vdW-DF2, 7 differences between them of over 0.2 eV (0.61 on average) were 25% off, and 100% had the right sign. So rev-vdW-DF2 missed our pass mark (0.2 eV and 25%, with differences under 50% off and 85% right in sign). Trends between faces are barely tested. No measured case had a halogen, a precursor or a large ligand, or was on Mo or a compound.", "A random 75 early fragments were searched again, about three times as hard and from another seed. In rev-vdW-DF2 that found a state over 0.1 eV lower (3% of a mean formation energy) in 6 of them, by at most 0.8 eV. The larger ones among them had had about 50 to 65 starts on PET-MAD, where later ones have 112."], "first_starts_that_became_something_else_on_PET-MAD": {"CCHC*": 1}, "formation_energy_eV": {"reaction": "3 CH4(g) → CHCC* + 5.5 H2(g)", "rev-vdW-DF2": 4.25, "r²SCAN+rVV10": 4.9, "optB88-vdW": 4.39, "RPBE": 5.47, "range": "1.22 eV, 26% of their mean size (0.65 eV without RPBE)", "signs": "agree"}, "in_rev-vdW-DF2": {"bonded": "C to 3 Co (×3)", "bonds_to_the_slab_Å": {"C1–Co(s)": [1.84, 1.92, 2.05], "C2–Co(s)": [1.96, 2.15, 2.17], "C3–Co(s)": [1.98, 2.04, 2.11]}, "own_bonds_Å": {"C1–C2": 1.36, "C2–C3": 1.39, "C3–H4": 1.1}, "bader_charge_e": -1.07, "bader_charges_e": {"C1": -0.43, "C2": -0.39, "C3": -0.35, "H4": 0.1}, "work_function_eV": {"clean": 5.21, "with_it": 4.97}, "d_band_centre_of_the_bonded_atoms_when_clean_eV": -1.39, "moment_of_the_cell_μB": {"clean": 106.89, "with_it": 104.45}, "largest_move_of_a_slab_atom_Å": 0.15, "wavenumbers_cm-1": "197 242 260 352 432 466 494 683 923 1010 1446 2987", "poses_and_their_eV_above_it_on_the_structures_mesh": [["C to 3 Co (×3)", 0.0], ["C to 3 Co (×3)", 0.09]], "structure_Å": "C1 0.00 0.00 1.26; C2 -1.00 0.89 1.49; C3 -1.32 2.25 1.48; H4 -1.32 2.87 2.39; Co(s) 0.09 1.64 0.04; Co(s) 1.27 -0.64 0.09; Co(s) -1.32 -0.66 0.03; Co(s) -2.55 1.53 0.10; Co(s) -1.26 3.70 0.05"}, "run_times": ["a search for a fragment's poses with the learned potential PET-MAD (68 atoms): 266 s on 16 vCPUs (Intel Xeon).", "relaxations with a learned potential, and not DFT (68 atoms): 20 s on one shared H100.", "rev-vdW-DF2 relaxation of a slab, 4 runs (64 to 68 atoms): 82 to 248 s each on 16 vCPUs (AMD EPYC, Intel Xeon).", "rev-vdW-DF2 single point on a slab, with a search for lower electronic states, 3 runs (64 to 68 atoms): 138 to 491 s each on 16 vCPUs (Intel Xeon).", "r²SCAN+rVV10 single point on a slab, with a search for lower electronic states, 2 runs (64 to 68 atoms): 241 to 433 s each on 16 vCPUs (AMD EPYC, Intel Xeon).", "optB88-vdW single point on a slab, with a search for lower electronic states, 2 runs (64 to 68 atoms): 161 to 277 s each on 16 vCPUs (AMD EPYC, Intel Xeon).", "RPBE single point on a slab, with a search for lower electronic states, 2 runs (64 to 68 atoms): 124 to 144 s each on 16 vCPUs (AMD EPYC).", "rev-vdW-DF2 force constants of an adsorbate by finite differences in the DFT code (68 atoms): 532 s on 16 vCPUs (AMD EPYC)."]}